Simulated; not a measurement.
{"formula": "Ba4Ga2Al3", "space_group": "C2/m", "property": "Bader charges", "method": {"name": "r²SCAN, with Bader's analysis of the density", "program": "our DFT code", "known_error": "In our tests on over 100 crystals, our DFT code's and VASP's mean charges of an element differed by 0.01 e in the median, and by about 0.3 e at most, in perchlorates, where our DFT code's match a calculation with all the electrons."}, "notes": ["Sites are numbered by element in the order of the structure's list, and are given only where an element's atoms differ by 0.05 e or more.", "A Bader charge is not an oxidation state: in a salt it's usually smaller, and in an alloy it also counts how the atoms share the space.", "Our own script averages the atoms' charges, and gives any maximum of the density on a bond between two like atoms of a non-metal or metalloid to those atoms."], "caution": "Some of these results are doubtful; see the notes after them.", "structure": {"cell": {"a": 17.63, "b": 4.321, "c": 8.012, "beta": 106.13}, "sites": [["Ba", "4i", 0.2434, 0, 0.2068], ["Ba", "4i", 0.4254, 0, 0.6168], ["Ga", "4i", 0.402, 0, 0.0273], ["Al", "2a", 0, 0, 0], ["Al", "4i", 0.0898, 0, 0.7734]], "relaxed_in": "r²SCAN", "starting_structure": "a calculated one from the Alexandria database"}, "values": {"mean_charges_e": null}, "ground_state": {"method": "r²SCAN", "program": "our DFT code", "energy_above_hull_meV_per_atom": 93, "magnetic_order": "ferromagnetic", "kind_of_order_is_decided_in_this_method": false}, "notes_on_the_results": {"notes": ["A run for this analysis departs from the ground state's: a moment differs by 1.04 μB. So one of the two isn't converged, or they are in different states. For that reason its figures, which follow, don't count as the crystal's values.", "Bader charges, in e, as each element's mean: Ba +0.88, Ga −1.28 and Al −0.32.", "Where an element's atoms differ, their charges by site are: Ba1 +0.79, Ba2 +0.97, Al1 −0.09 and Al2 −0.44.", "The atoms' regions have mean volumes, in Å³, of: Ba 36.3, Ga 30.5 and Al 29.0.", "The remaining notes are on the crystal's structure and ground state.", "The crystal lies 93 meV per atom above another structure of this formula, one from our own calculations in space group P6_3/mmc.", "The magnetic order is undecided, since a rougher run with opposed spins, which are slight within the atomic spheres, ended near or below parallel spins and wasn't followed up. DFT often gives a metal weak moments that the real one lacks, so this one's may not be real."]}, "run_times": {"this_property": ["Our DFT code, r²SCAN single point with Bader charges, 2 runs (9 atoms, 288 k-points, spin-polarised): 53 to 68 s each on 16 vCPUs (AMD EPYC)."]}}